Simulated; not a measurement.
{"formula": "ErZnAsO", "space_group": "P4/nmm", "property": "lattice thermal conductivity", "of": {"temperature_K": 300}, "method": {"name": "the phonons' Boltzmann equation with three-phonon, four-phonon and isotope scattering, and wave-like tunnelling between branches, on forces from r²SCAN", "program": "Our DFT code, phono3py 4.13 and FourPhonon 1.3, with our own scripts for the force constants", "known_error": "In our test of r²SCAN near 300 K on 44 crystals that are bonded in three dimensions, it lay typically 13% above single crystals' measured values and 50% above polycrystals', and one in ten was off by a factor of 2."}, "notes": ["The crystal is taken as perfectly ordered, and any mixing of its elements on one kind of site, as in a solid solution, would usually lower the conductivity, and greatly if their masses differ widely.", "The conductivity is a mean over directions, for the perfect lattice as it is at 0 K, whether or not that survives to this temperature.", "The force constants were fitted to the forces in 90 randomly displaced supercells, with Born charges found by perturbation theory in our DFT code with r²SCAN.", "The strongest bonds set the cubic forces' share, which says little of a loosely held atom.", "The carriers' medians are weighted by the heat that each mode carries, and that of the free path needn't be the product of the other two. These medians follow whichever modes still carry the heat, so more scattering can raise them.", "The carriers' speed along a direction is only its part that way, and the figures that name no direction are of the mean.", "Branches are counted from the lowest at each wavevector.", "The phonons' mesh has 1,183 wavevectors, and a listed mode's share of the heat is that of all its equivalent wavevectors together. The modes nearest Γ also stand for the longer waves that the mesh misses, so their shares, and those of the lowest frequencies, depend on the mesh.", "Tunnelling between branches is in the conductivity, and is left out of the shares of the heat and of the medians.", "The 4f levels of Er, which scatter phonons and hold heat in a real crystal, are left out.", "Wavevectors q are in the reciprocal axes of the conventional cell.", "Our tests of these vibrations against measurement had no crystal with a partly filled 4f shell in the core.", "The remaining notes are on the crystal's structure and ground state.", "Er is calculated as trivalent, with its 4f electrons held in the core, so their moment and levels are left out. Its PAW file is pslibrary's, regenerated with an added f projector that was set by agreement with VASP.", "The gap in r²SCAN is typically 20 to 30% too narrow, by our tests."], "caution": "Some of these results are doubtful; see the notes after them.", "values": {"conductivity_W_per_m_K": 5.6, "conductivity_by_axis_W_per_m_K": {"a": 7.1, "b": 7.1, "c": 2.6}, "isotopically_pure_conductivity_W_per_m_K": 5.6, "conductivity_in_100_nm_grains_W_per_m_K": 4.0, "conductivity_by_axis_within_one_100_nm_grain_W_per_m_K": {"a": 5.3, "b": 5.3, "c": 1.3}, "frequency_below_which_heat_is_carried_in_100_nm_grains_cm-1": {"50%": 77, "90%": 410}, "percent_of_heat_by_the_lowest_three_branches_in_100_nm_grains": 41, "lattice_thermal_diffusivity_mm2_per_s": 2.5, "isochoric_heat_capacity_MJ_per_m3_K": 2.21, "heat_carriers": {"median_free_path_nm": 17, "median_speed_km_per_s": 2.2, "median_lifetime_ps": 8.3, "percent_of_heat_capacity_that_carries_half_the_heat": 2.9}, "heat_carriers_along_the_best_direction": {"median_speed_km_per_s": 1.8, "median_lifetime_ps": 7.2, "percent_of_heat_capacity_that_carries_half_the_heat": 2.7}, "heat_carriers_along_the_worst_direction": {"median_speed_km_per_s": 2.1, "median_lifetime_ps": 35, "percent_of_heat_capacity_that_carries_half_the_heat": 0.1}, "frequency_below_which_heat_is_carried_cm-1": {"50%": 60, "90%": 389}, "percent_of_heat_by_frequency_cm-1": {"0 to 50": 44, "50 to 100": 32, "100 to 150": 7, "150 to 200": 2, "200 to 250": 0, "250 to 300": 0, "300 to 350": 0, "350 to 400": 5, "400 to 450": 5, "over 450": 4}, "percent_of_heat_by_branch": {"1": 12, "2": 21, "3": 22, "4": 9, "5": 7, "6": 6, "7 to 24": 24}, "modes_that_carry_the_most_heat": [{"branch": 3, "at": "q = (1/13, 0, 0)", "equivalent_wavevectors": 4, "frequency_cm-1": 33, "speed_km_per_s": 4.8, "lifetime_ps": 77, "percent_of_heat": 6.8}, {"branch": 2, "at": "q = (1/13, 0, 1/7)", "equivalent_wavevectors": 8, "frequency_cm-1": 21, "speed_km_per_s": 2.7, "lifetime_ps": 78, "percent_of_heat": 3.4}, {"branch": 3, "at": "q = (0, 0, 1/7)", "equivalent_wavevectors": 2, "frequency_cm-1": 21, "speed_km_per_s": 3.9, "lifetime_ps": 150, "percent_of_heat": 3.3}, {"branch": 3, "at": "q = (1/13, 0, 1/7)", "equivalent_wavevectors": 8, "frequency_cm-1": 35, "speed_km_per_s": 4.2, "lifetime_ps": 26, "percent_of_heat": 2.8}, {"branch": 2, "at": "q = (1/13, 1/13, 0)", "equivalent_wavevectors": 4, "frequency_cm-1": 28, "speed_km_per_s": 2.8, "lifetime_ps": 100, "percent_of_heat": 2.6}, {"branch": 2, "at": "q = (1/13, 1/13, 1/7)", "equivalent_wavevectors": 8, "frequency_cm-1": 29, "speed_km_per_s": 2.6, "lifetime_ps": 45, "percent_of_heat": 1.7}, {"branch": 2, "at": "q = (1/13, 0, 0)", "equivalent_wavevectors": 4, "frequency_cm-1": 15, "speed_km_per_s": 2.1, "lifetime_ps": 76, "percent_of_heat": 1.3}, {"branch": 2, "at": "q = (1/13, 0, 2/7)", "equivalent_wavevectors": 8, "frequency_cm-1": 30, "speed_km_per_s": 2.6, "lifetime_ps": 38, "percent_of_heat": 1.2}], "heat_capacity_weighted_anharmonic_linewidth_percent_of_frequency": 2.5, "cubic_forces_at_classical_thermal_displacements_percent_of_harmonic": 18, "four_phonon_percent_of_heat_carrying_phonons_scattering": 9, "tunnelling_percent_of_conductivity": 3}, "structure": {"origin_choice": 2, "cell": {"a": 3.901, "c": 8.821}, "sites": [["Er", "2c", 0.25, 0.25, 0.3799], ["Zn", "2a", 0.75, 0.25, 0], ["As", "2c", 0.25, 0.25, 0.817], ["O", "2b", 0.75, 0.25, 0.5]], "relaxed_in": "r²SCAN", "starting_structure": "a calculated one from the Materials Project"}, "ground_state": {"method": "r²SCAN", "program": "our DFT code", "energy_above_hull_meV_per_atom": 0, "magnetic_order_without_4f_moments": "none"}, "notes_on_the_results": {"notes": ["The conductivity would be 10% higher without four-phonon scattering, and 3% lower in the relaxation-time approximation.", "Our own correction for the longest sound waves, which phono3py's mesh samples poorly, gives 10% of the conductivity.", "The grains' walls are taken to scatter every phonon. The conductivity in grains includes 0.14 W/(m K) of tunnelling, which was calculated again with the walls' scattering added to the modes' widths. The values by axis within one grain include tunnelling.", "By the fitted force constants, the lowest optical mode at Γ is 45 cm⁻¹, moving the atoms mostly perpendicular to c, with 40% of its kinetic energy on Er, 34% on Zn and 23% on As; and the lowest mode of the waves that double the cell, at Z, is 25 cm⁻¹, moving the atoms mostly perpendicular to c, with 90% of its kinetic energy on Er. Under 40 cm⁻¹ the fit can be off by tens of cm⁻¹, and can hide a weak instability. A mode can be low because its atoms are heavy, so these shares needn't show which atom is held most loosely.", "A separate calculation of its harmonic spectrum, by frozen waves, found no imaginary mode at its own wavevectors."]}, "run_times": {"this_property": ["Drawing of randomly displaced supercells: 1 s on 4 vCPUs (Intel Xeon).", "Our DFT code, r²SCAN single point, 80 runs: from 10 s (24 atoms, 12 k-points) to 50 s (40 atoms, 10 k-points) on 4 vCPUs (AMD EPYC), summing to 38 min.", "Our DFT code, r²SCAN single point, 14 runs: from 11 s (40 atoms, 12 k-points) to 25 s (40 atoms, 3×3×3 k-mesh) on 16 vCPUs (AMD EPYC), summing to 3.9 min.", "Our DFT code, r²SCAN DFPT permittivity and Born charges with their ground state (8 atoms, 100 k-points, 1,176-point k-mesh for the field's response in a reduced basis, 2,048-point k-mesh for the sum of the electric susceptibility): 2.1 min on 4 vCPUs (Intel Xeon 6975P-C).", "phono3py and FourPhonon, phonon Boltzmann transport with three-phonon scattering and randomly sampled four-phonon processes, after a fit of force constants to given forces (8 atoms, 1,183 three-phonon q-points): 1.9 min on 16 vCPUs (AMD EPYC).", "Together these used 4.2 vCPU-hours."]}}